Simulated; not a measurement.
{"series": "On fluorinated α-Al₂O₃(0001), with 10.2 F per nm², one Al atom takes one OH after another", "what_changes": "their number", "about": "These values are gathered from the members' own records, and the series may have further members that aren't given here. A pair of members is compared in the methods that have both. The methods disagree on it if two put it in opposite orders, each by more than any stated margin, and it's otherwise too close to tell if one is within that margin. Signs are counted likewise. A percentage is null where the mean size is within the margin. Agreement between methods doesn't show that they're right.", "quantities": [{"quantity": "the energy to take up the last ligand from its acid, in eV", "methods_and_checks": ["A model of a step in thermal atomic layer etching. Materials and reagents are varied systematically, so this pair needn't be a known or workable etch. Each value is the energy of its equation's right side less the left, so a large positive one is a very unfavourable step. What isn't in square brackets is a gas. Each gas is the one written molecule, though some would condense or form dimers, as those of Al and Ga do strongly. Plane-wave PAW DFT, with no zero-point terms. Learned potentials proposed the structures, r²SCAN+rVV10 converged them, and any other method is a single point on those. RPBE has no dispersion term, so can put a state that dispersion binds, as it does a large adsorbed molecule, far too high. This sort missed our check against the temperatures at which chlorosilanes and TiCl₄ begin to etch fluoride powders, which tests only an order. Over 17 cases, the energy of an atom's whole removal from one flat face in r²SCAN+rVV10 put 28 of 38 like pairs (74%) in the measured order, where the mark was 75% and chance gives 50%. Those cases rest on seven slabs, and no other ligand or sort of surface was tested. With two or more ligands on the atom, one search alone can miss a far lower form. "], "members": [{"member": "1", "note": "[surface] + H₂O → [Al with 1 OH] + HF. It starts from a rebuilt surface, 0.97 eV below the prepared one in r²SCAN+rVV10, in which the Al atom has moved 5.5 Å and has 3 F and 3 O as neighbours. Its own record lists a doubt.", "r²SCAN+rVV10": -0.14, "HSE06-D3(BJ)": -0.2, "rev-vdW-DF2": -0.15, "RPBE": -0.05, "ωB97M-V": -0.17}, {"member": "2", "note": "[Al with 1 OH] + H₂O → [Al with 2 OH] + HF. It starts from a rebuilt surface, 0.97 eV below the prepared one in r²SCAN+rVV10, in which the Al atom has moved 5.5 Å and has 3 F and 3 O as neighbours. Its own record lists a doubt.", "r²SCAN+rVV10": 0.02, "HSE06-D3(BJ)": -0.04, "rev-vdW-DF2": 0.01, "RPBE": 0.1, "ωB97M-V": -0.01}, {"member": "3", "note": "[Al with 2 OH] + H₂O → [Al with 3 OH] + HF. It starts from a rebuilt surface, 0.97 eV below the prepared one in r²SCAN+rVV10, in which the Al atom has moved 5.5 Å and has 3 F and 3 O as neighbours. By a learned potential, the surface with 3 OH on its Al atom and 3 F fewer is metastable by about 0.2 eV. Its own record lists a doubt.", "r²SCAN+rVV10": 0.22, "HSE06-D3(BJ)": 0.16, "rev-vdW-DF2": 0.19, "RPBE": 0.28, "ωB97M-V": 0.18}], "agreement": {"margin": 0.03, "all methods but RPBE": {"on_each_member's_sign": {"agree": 2, "disagree": 0, "too_close_to_tell": 1}, "on_each_pair's_order": {"agree": 3, "disagree": 0}}, "all methods": {"on_each_member's_sign": {"agree": 2, "disagree": 1}, "on_each_pair's_order": {"agree": 3, "disagree": 0}}, "HSE06-D3(BJ) against r²SCAN+rVV10": {"on_each_member's_sign": {"agree": 2, "disagree": 0, "too_close_to_tell": 1}, "on_each_pair's_order": {"agree": 3, "disagree": 0}, "mean_difference": -0.06, "mean_absolute_difference_as_percent_of_the_mean_size": 47.4, "mean_absolute_difference_in_changes_between_members_as_percent_of_their_mean_size": 0.0}, "rev-vdW-DF2 against r²SCAN+rVV10": {"on_each_member's_sign": {"agree": 2, "disagree": 0, "too_close_to_tell": 1}, "on_each_pair's_order": {"agree": 3, "disagree": 0}, "mean_difference": -0.0167, "mean_absolute_difference_as_percent_of_the_mean_size": 13.2, "mean_absolute_difference_in_changes_between_members_as_percent_of_their_mean_size": 5.6}, "ωB97M-V against r²SCAN+rVV10": {"on_each_member's_sign": {"agree": 2, "disagree": 0, "too_close_to_tell": 1}, "on_each_pair's_order": {"agree": 3, "disagree": 0}, "mean_difference": -0.0333, "mean_absolute_difference_as_percent_of_the_mean_size": 26.3, "mean_absolute_difference_in_changes_between_members_as_percent_of_their_mean_size": 2.8}, "RPBE against r²SCAN+rVV10": {"on_each_member's_sign": {"agree": 2, "disagree": 0, "too_close_to_tell": 1}, "on_each_pair's_order": {"agree": 3, "disagree": 0}, "mean_difference": 0.0767, "mean_absolute_difference_as_percent_of_the_mean_size": 60.5, "mean_absolute_difference_in_changes_between_members_as_percent_of_their_mean_size": 8.3}}}, {"quantity": "the energy for the atom to leave with its ligands, in eV", "methods_and_checks": ["A model of a step in thermal atomic layer etching. Materials and reagents are varied systematically, so this pair needn't be a known or workable etch. Each value is the energy of its equation's right side less the left, so a large positive one is a very unfavourable step. What isn't in square brackets is a gas. Each gas is the one written molecule, though some would condense or form dimers, as those of Al and Ga do strongly. Plane-wave PAW DFT, with no zero-point terms. Learned potentials proposed the structures, r²SCAN+rVV10 converged them, and any other method is a single point on those. RPBE has no dispersion term, so can put a state that dispersion binds, as it does a large adsorbed molecule, far too high. This sort missed our check against the temperatures at which chlorosilanes and TiCl₄ begin to etch fluoride powders, which tests only an order. Over 17 cases, the energy of an atom's whole removal from one flat face in r²SCAN+rVV10 put 28 of 38 like pairs (74%) in the measured order, where the mark was 75% and chance gives 50%. Those cases rest on seven slabs, and no other ligand or sort of surface was tested. With two or more ligands on the atom, one search alone can miss a far lower form. "], "members": [{"member": "1", "note": "[Al with 1 OH] → [vacancy] + AlF₂(OH). It starts from a rebuilt surface, 0.97 eV below the prepared one in r²SCAN+rVV10, in which the Al atom has moved 5.5 Å and has 3 F and 3 O as neighbours. Its own record lists a doubt.", "r²SCAN+rVV10": 5.05, "HSE06-D3(BJ)": 4.92, "rev-vdW-DF2": 4.47, "RPBE": 3.37, "ωB97M-V": 4.91}, {"member": "2", "note": "[Al with 2 OH] → [vacancy] + AlF(OH)₂. It starts from a rebuilt surface, 0.97 eV below the prepared one in r²SCAN+rVV10, in which the Al atom has moved 5.5 Å and has 3 F and 3 O as neighbours. Its own record lists a doubt.", "r²SCAN+rVV10": 5.51, "HSE06-D3(BJ)": 5.42, "rev-vdW-DF2": 4.94, "RPBE": 3.76, "ωB97M-V": 5.39}, {"member": "3", "note": "[Al with 3 OH] → [vacancy] + Al(OH)₃. It starts from a rebuilt surface, 0.97 eV below the prepared one in r²SCAN+rVV10, in which the Al atom has moved 5.5 Å and has 3 F and 3 O as neighbours. By a learned potential, the surface with 3 OH on its Al atom and 3 F fewer is metastable by about 0.2 eV. Its own record lists a doubt.", "r²SCAN+rVV10": 5.81, "HSE06-D3(BJ)": 5.75, "rev-vdW-DF2": 5.25, "RPBE": 4.0, "ωB97M-V": 5.7}], "agreement": {"margin": 0.03, "all methods but RPBE": {"on_each_member's_sign": {"agree": 3, "disagree": 0}, "on_each_pair's_order": {"agree": 3, "disagree": 0}}, "all methods": {"on_each_member's_sign": {"agree": 3, "disagree": 0}, "on_each_pair's_order": {"agree": 3, "disagree": 0}}, "HSE06-D3(BJ) against r²SCAN+rVV10": {"on_each_member's_sign": {"agree": 3, "disagree": 0}, "on_each_pair's_order": {"agree": 3, "disagree": 0}, "mean_difference": -0.0933, "mean_absolute_difference_as_percent_of_the_mean_size": 1.7, "mean_absolute_difference_in_changes_between_members_as_percent_of_their_mean_size": 9.2}, "rev-vdW-DF2 against r²SCAN+rVV10": {"on_each_member's_sign": {"agree": 3, "disagree": 0}, "on_each_pair's_order": {"agree": 3, "disagree": 0}, "mean_difference": -0.57, "mean_absolute_difference_as_percent_of_the_mean_size": 10.4, "mean_absolute_difference_in_changes_between_members_as_percent_of_their_mean_size": 2.6}, "ωB97M-V against r²SCAN+rVV10": {"on_each_member's_sign": {"agree": 3, "disagree": 0}, "on_each_pair's_order": {"agree": 3, "disagree": 0}, "mean_difference": -0.123, "mean_absolute_difference_as_percent_of_the_mean_size": 2.3, "mean_absolute_difference_in_changes_between_members_as_percent_of_their_mean_size": 3.9}, "RPBE against r²SCAN+rVV10": {"on_each_member's_sign": {"agree": 3, "disagree": 0}, "on_each_pair's_order": {"agree": 3, "disagree": 0}, "mean_difference": -1.75, "mean_absolute_difference_as_percent_of_the_mean_size": 32.0, "mean_absolute_difference_in_changes_between_members_as_percent_of_their_mean_size": 17.1}}}, {"quantity": "the energy of the whole removal from this site, in eV", "methods_and_checks": ["A model of a step in thermal atomic layer etching. Materials and reagents are varied systematically, so this pair needn't be a known or workable etch. Each value is the energy of its equation's right side less the left, so a large positive one is a very unfavourable step. What isn't in square brackets is a gas. Each gas is the one written molecule, though some would condense or form dimers, as those of Al and Ga do strongly. Plane-wave PAW DFT, with no zero-point terms. Learned potentials proposed the structures, r²SCAN+rVV10 converged them, and any other method is a single point on those. RPBE has no dispersion term, so can put a state that dispersion binds, as it does a large adsorbed molecule, far too high. This sort missed our check against the temperatures at which chlorosilanes and TiCl₄ begin to etch fluoride powders, which tests only an order. Over 17 cases, the energy of an atom's whole removal from one flat face in r²SCAN+rVV10 put 28 of 38 like pairs (74%) in the measured order, where the mark was 75% and chance gives 50%. Those cases rest on seven slabs, and no other ligand or sort of surface was tested. With two or more ligands on the atom, one search alone can miss a far lower form. "], "members": [{"member": "1", "note": "[surface] + H₂O → [vacancy] + AlF₂(OH) + HF. It starts from a rebuilt surface, 0.97 eV below the prepared one in r²SCAN+rVV10, in which the Al atom has moved 5.5 Å and has 3 F and 3 O as neighbours. Its own record lists a doubt.", "r²SCAN+rVV10": 4.91, "HSE06-D3(BJ)": 4.72, "rev-vdW-DF2": 4.33, "RPBE": 3.32, "ωB97M-V": 4.74}, {"member": "2", "note": "[surface] + 2 H₂O → [vacancy] + AlF(OH)₂ + 2 HF. It starts from a rebuilt surface, 0.97 eV below the prepared one in r²SCAN+rVV10, in which the Al atom has moved 5.5 Å and has 3 F and 3 O as neighbours. Its own record lists a doubt.", "r²SCAN+rVV10": 5.39, "HSE06-D3(BJ)": 5.18, "rev-vdW-DF2": 4.8, "RPBE": 3.81, "ωB97M-V": 5.21}, {"member": "3", "note": "[surface] + 3 H₂O → [vacancy] + Al(OH)₃ + 3 HF. It starts from a rebuilt surface, 0.97 eV below the prepared one in r²SCAN+rVV10, in which the Al atom has moved 5.5 Å and has 3 F and 3 O as neighbours. Its own record lists a doubt.", "r²SCAN+rVV10": 5.91, "HSE06-D3(BJ)": 5.67, "rev-vdW-DF2": 5.3, "RPBE": 4.33, "ωB97M-V": 5.7}], "agreement": {"margin": 0.03, "all methods but RPBE": {"on_each_member's_sign": {"agree": 3, "disagree": 0}, "on_each_pair's_order": {"agree": 3, "disagree": 0}}, "all methods": {"on_each_member's_sign": {"agree": 3, "disagree": 0}, "on_each_pair's_order": {"agree": 3, "disagree": 0}}, "HSE06-D3(BJ) against r²SCAN+rVV10": {"on_each_member's_sign": {"agree": 3, "disagree": 0}, "on_each_pair's_order": {"agree": 3, "disagree": 0}, "mean_difference": -0.213, "mean_absolute_difference_as_percent_of_the_mean_size": 3.9, "mean_absolute_difference_in_changes_between_members_as_percent_of_their_mean_size": 5.0}, "rev-vdW-DF2 against r²SCAN+rVV10": {"on_each_member's_sign": {"agree": 3, "disagree": 0}, "on_each_pair's_order": {"agree": 3, "disagree": 0}, "mean_difference": -0.593, "mean_absolute_difference_as_percent_of_the_mean_size": 11.0, "mean_absolute_difference_in_changes_between_members_as_percent_of_their_mean_size": 3.0}, "ωB97M-V against r²SCAN+rVV10": {"on_each_member's_sign": {"agree": 3, "disagree": 0}, "on_each_pair's_order": {"agree": 3, "disagree": 0}, "mean_difference": -0.187, "mean_absolute_difference_as_percent_of_the_mean_size": 3.5, "mean_absolute_difference_in_changes_between_members_as_percent_of_their_mean_size": 4.0}, "RPBE against r²SCAN+rVV10": {"on_each_member's_sign": {"agree": 3, "disagree": 0}, "on_each_pair's_order": {"agree": 3, "disagree": 0}, "mean_difference": -1.58, "mean_absolute_difference_as_percent_of_the_mean_size": 29.3, "mean_absolute_difference_in_changes_between_members_as_percent_of_their_mean_size": 1.0}}}]}